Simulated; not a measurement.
{"formula": "Ho4Ni11In20", "space_group": "C2/m", "property": "relaxed structure and formation energy", "method": {"name": "r²SCAN", "program": "our DFT code", "known_error": "On compounds of trivalent lanthanides with 4f in the core in our tests, it missed measured volumes by 1.5% and five formation enthalpies by 0.1 eV per atom on average. Its competing phases and elements may have used any of our builds. Put on one zero, their energies agreed within 0.13 meV per atom in nine of ten, but about one magnetic run in fifty ended in another state."}, "notes": ["A learned potential took the relaxation's first steps, and DFT finished it. No distortion of lower symmetry was looked for, except any that an order of spins or orbitals brings, so the crystal may be unstable against one.", "The hull is built from a list of measured and predicted phases of these elements, in the same method. Most of those were relaxed by a learned potential and then loosely by DFT, which in a few left the potential's cell as it was.", "The states at the Fermi level are averaged over about 0.1 eV.", "A label such as Ho1 counts that element's sites, in the structure's order.", "Our list of phases has no other structure of this formula, so none was compared.", "Ho is calculated as trivalent, with its 4f electrons held in the core, so their moment and levels are left out. Its PAW file is pslibrary's, regenerated with an added f projector that was set by agreement with VASP.", "Holding 4f in the core leaves false steps in formation energy from one lanthanide to the next. The energy above the hull mostly cancels these steps. A frozen 4f shell overstates the lanthanides' contraction."], "structure": {"cell": {"a": 22.45, "b": 4.295, "c": 16.506, "beta": 124.67}, "sites": [["Ho", "4i", 0.2717, 0, 0.6745], ["Ho", "4i", 0.3815, 0, 0.1689], ["Ni", "2a", 0, 0, 0], ["Ni", "4i", 0.0067, 0, 0.6949], ["Ni", "4i", 0.1529, 0, 0.3785], ["Ni", "4i", 0.2477, 0, 0.8835], ["Ni", "4i", 0.3649, 0, 0.3981], ["Ni", "4i", 0.4775, 0, 0.9001], ["In", "4i", 0.0408, 0, 0.878], ["In", "4i", 0.1022, 0, 0.491], ["In", "4i", 0.111, 0, 0.1905], ["In", "4i", 0.1283, 0, 0.6963], ["In", "4i", 0.2035, 0, 0.0022], ["In", "4i", 0.2539, 0, 0.2098], ["In", "4i", 0.2976, 0, 0.4968], ["In", "4i", 0.3855, 0, 0.9489], ["In", "4i", 0.4367, 0, 0.7102], ["In", "4i", 0.4899, 0, 0.4046]], "relaxed_in": "r²SCAN", "before_relaxation": {"source": "a calculated one from the Materials Project", "space_group": "C2/m", "cell": {"a": 22.61, "b": 4.324, "c": 16.678, "beta": 124.2}, "sites": [["Ho", "4i", 0.2709, 0, 0.6734], ["Ho", "4i", 0.3808, 0, 0.1692], ["Ni", "2a", 0, 0, 0], ["Ni", "4i", 0.0075, 0, 0.6951], ["Ni", "4i", 0.1532, 0, 0.3784], ["Ni", "4i", 0.2458, 0, 0.8824], ["Ni", "4i", 0.3632, 0, 0.3974], ["Ni", "4i", 0.4776, 0, 0.9002], ["In", "4i", 0.041, 0, 0.8775], ["In", "4i", 0.1017, 0, 0.4903], ["In", "4i", 0.1113, 0, 0.1911], ["In", "4i", 0.1288, 0, 0.6959], ["In", "4i", 0.2033, 0, 0.0024], ["In", "4i", 0.253, 0, 0.2091], ["In", "4i", 0.2975, 0, 0.4971], ["In", "4i", 0.3849, 0, 0.9484], ["In", "4i", 0.4369, 0, 0.7099], ["In", "4i", 0.4895, 0, 0.4047]]}}, "values": {"formation_energy_eV_per_atom": -0.353, "energy_above_hull_meV_per_atom": 10, "band_gap_eV": 0.0, "states_at_fermi_level_per_eV_per_atom": 0.38, "unenhanced_sommerfeld_coefficient_mJ_per_K2_per_mol_of_atoms": 0.89, "density_g_per_cm3": 9.14, "volume_Å3_per_atom": 18.7, "magnetic_order_without_4f_moments": "none", "dimensions_of_bonding": 3, "is_polar": false, "nearest_neighbours_Å": {"Ni–Ni": 2.58, "Ni–In": 2.61, "Ho–Ni": 3.09, "Ho–In": 3.13}, "neighbours": {"Ho1": "11 In at 3.14 to 3.73 Å and 4 Ni (2 at 3.15 and 2 at 3.36 Å)", "Ho2": "4 Ni (2 at 3.09 and 2 at 3.30 Å) and 11 In at 3.13 to 3.68 Å", "Ni1": "4 Ni at 2.58 Å and 8 In (2 at 2.64, 2 at 2.68 and 4 at 3.08 Å)", "Ni2 and Ni3": "7 In at 2.62 to 2.76 Å, 1 Ni at 3.06 Å and 2 Ho at 3.09 to 3.15 Å", "Ni4": "7 In at 2.63 to 2.70 Å and 2 Ho at 3.30 Å", "Ni5": "8 In at 2.64 to 3.03 Å and 2 Ho at 3.36 Å", "Ni6": "3 Ni (2 at 2.58 and 1 at 2.85 Å) and 7 In at 2.61 to 2.72 Å", "In1 and In3": "4 Ni at 2.64 to 2.72 Å, 6 In at 2.92 to 3.23 Å and 2 Ho at 3.13 to 3.14 Å", "In2": "4 Ni (1 at 2.62, 2 at 2.64 and 1 at 2.67 Å), 5 In (2 at 2.99, 2 at 3.03 and 1 at 3.09 Å) and 1 Ho at 3.25 Å", "In4 and In7": "4 Ni at 2.67 to 2.78 Å, 5 In at 3.03 to 3.11 Å and 3 Ho at 3.17 to 3.44 Å", "In5": "3 Ni at 2.65 Å, 6 In at 2.93 to 3.33 Å and 3 Ho (2 at 3.18 and 1 at 3.32 Å)", "In6": "3 Ni (2 at 2.63 and 1 at 2.66 Å), 4 In (1 at 2.93, 1 at 3.04 and 2 at 3.06 Å) and 3 Ho (2 at 3.14 and 1 at 3.30 Å)", "In8": "5 Ni (1 at 2.61, 2 at 2.64 and 2 at 3.08 Å), 8 In (4 at 3.18, 2 at 3.33 and 2 at 3.46 Å) and 2 Ho at 3.68 and 3.73 Å", "In9": "5 Ni (1 at 2.72, 2 at 2.73 and 2 at 2.76 Å), 6 In at 3.11 to 3.23 Å and 2 Ho at 3.37 and 3.40 Å", "In10": "4 Ni (2 at 2.73, 1 at 2.75 and 1 at 3.03 Å), 6 In at 2.92 to 3.14 Å and 1 Ho at 3.21 Å"}, "lowest_mixture_of_other_formulas": [{"formula": "HoNi4In6", "space_group": "I-42m", "share_of_atoms": 0.853, "formation_energy_eV_per_atom": -0.337, "structure_is_from": "Alexandria"}, {"formula": "HoIn3", "space_group": "Pm-3m", "share_of_atoms": 0.131, "formation_energy_eV_per_atom": -0.515, "structure_is_from": "the Materials Project"}, {"formula": "HoNiIn2", "space_group": "Cmcm", "share_of_atoms": 0.016, "formation_energy_eV_per_atom": -0.532, "structure_is_by_analogy": true}], "energy_above_that_mixture_meV_per_atom": 10}, "notes_on_the_results": {"notes": ["The formation energy is relative to hcp Ho (taken without spin, though weak 5d moments would lower that metal by about 20 meV per atom in r²SCAN with 4f frozen), ferromagnetic fcc Ni and tetragonal In.", "The relaxed crystal is itself among the listed phases, one from the Materials Project, and the Materials Project or the COD lists a sample in its space group.", "No lower state came from starting with parallel or opposed spins. The first, coarse run had moments, which died in the relaxation."]}, "run_times": {"relaxation_and_ground_state": ["The learned potential PET-OMat, first guess at the structure, which DFT may not use (35 atoms): 14 s on 4 vCPUs (AMD EPYC).", "Our DFT code, r²SCAN single point, 10 runs: from 13 s (35 atoms, 80 k-points, light settings) to 1.7 min (70 atoms, 40 k-points, spin-polarised, light settings) on 16 vCPUs, summing to 7.3 min.", "Our DFT code, r²SCAN relaxation, 2 runs (35 atoms, 81 k-points, spin-polarised, 5 steps): 76 to 91 s each on 16 vCPUs (AMD EPYC).", "Our DFT code, r²SCAN single point with band energies (35 atoms, 81 k-points, bands at 114 k-points): 54 s on 16 vCPUs (AMD EPYC).", "Together these used 2.9 vCPU-hours."]}}